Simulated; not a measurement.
{"series": "Crystals in Pm-3m with 1 In, 3 Sc and 1 X in the primitive cell: Hall coefficients", "what_changes": "the element X, and at times its site or the structure's type", "about": "These values are gathered from the members' own records, and the series may have further members that aren't given here. A pair of members is compared in the methods that have both. The methods disagree on it if two put it in opposite orders, each by more than any stated margin, and it's otherwise too close to tell if one is within that margin. Signs are counted likewise. A percentage is null where the mean size is within the margin. Agreement between methods doesn't show that they're right.", "quantities": [{"quantity": "the mean weak-field Hall coefficient at 295 K, for equal mean free paths, in 1e-10 m³/C", "methods_and_checks": ["Plane-wave PAW DFT, on perfect crystals at zero pressure, some of which may really be disordered, or stable only at another pressure or temperature. The main method is r²SCAN. Every method takes the main one's 0 K lattice. The transport is semiclassical, and the scattering isn't calculated: all states are assumed to have equal paths. The mean is a third of the Hall tensor's trace, and is negative for electrons. Our Hall coefficients missed their lab check, which was fixed beforehand for equal paths. In 15 nonmagnetic compounds at room temperature, two of them silicides and none an aluminide, the main method's differed from the measured ones by a median 59%, with one sign wrong, and 5 of 14 elements' signs were wrong too. For equal times the compounds' differed by 57%, with no sign wrong. With the phonons' own scattering they differed by 39%, with no sign wrong, in the 14 that gave a value. Most of the measurements are of films or were read off figures, and three doubtful ones were left out. Other studies of three of our worst misses, which we looked for only afterwards, differ from those used by up to tenfold and lie nearer to ours, so these figures may overstate our errors up to twofold."], "members": [{"member": "Sc3InC (Pm-3m)", "note": "In r²SCAN, PBEsol, LAK, HSE06 and r²SCAN with spin–orbit coupling its Fermi surface is small, so a slight shift of its bands or slight doping could change these values greatly.", "r²SCAN": -147.0, "PBEsol": -133.0, "LAK": -124.0, "HSE06": -164.0, "r²SCAN with spin–orbit coupling": -157.0}, {"member": "Sc3InN (Pm-3m)", "note": "In HSE06 the program warned of a possible lower state, with a gap or unpaired spins, though true metals can get that warning too. None was searched for.", "r²SCAN": -3.95, "PBEsol": -3.86, "LAK": -4.06, "HSE06": -3.99, "r²SCAN with spin–orbit coupling": -3.95}], "agreement": {"margin": 0.05, "all methods": {"on_each_member's_sign": {"agree": 2, "disagree": 0}, "on_each_pair's_order": {"agree": 1, "disagree": 0}}, "PBEsol against r²SCAN": {"on_each_member's_sign": {"agree": 2, "disagree": 0}, "on_each_pair's_order": {"agree": 1, "disagree": 0}, "mean_difference": 7.04, "mean_absolute_difference_as_percent_of_the_mean_size": 9.3, "mean_absolute_difference_in_changes_between_members_as_percent_of_their_mean_size": 9.7}, "LAK against r²SCAN": {"on_each_member's_sign": {"agree": 2, "disagree": 0}, "on_each_pair's_order": {"agree": 1, "disagree": 0}, "mean_difference": 11.4, "mean_absolute_difference_as_percent_of_the_mean_size": 15.3, "mean_absolute_difference_in_changes_between_members_as_percent_of_their_mean_size": 16.2}, "HSE06 against r²SCAN": {"on_each_member's_sign": {"agree": 2, "disagree": 0}, "on_each_pair's_order": {"agree": 1, "disagree": 0}, "mean_difference": -8.52, "mean_absolute_difference_as_percent_of_the_mean_size": 11.3, "mean_absolute_difference_in_changes_between_members_as_percent_of_their_mean_size": 11.9}, "r²SCAN with spin–orbit coupling against r²SCAN": {"on_each_member's_sign": {"agree": 2, "disagree": 0}, "on_each_pair's_order": {"agree": 1, "disagree": 0}, "mean_difference": -5.0, "mean_absolute_difference_as_percent_of_the_mean_size": 6.6, "mean_absolute_difference_in_changes_between_members_as_percent_of_their_mean_size": 7.0}}}, {"quantity": "the mean weak-field Hall coefficient at 295 K, for equal relaxation times, in 1e-10 m³/C", "methods_and_checks": ["Plane-wave PAW DFT, on perfect crystals at zero pressure, some of which may really be disordered, or stable only at another pressure or temperature. The main method is r²SCAN. Every method takes the main one's 0 K lattice. The transport is semiclassical, and the scattering isn't calculated: all states are assumed to have equal times. The mean is a third of the Hall tensor's trace, and is negative for electrons. Our Hall coefficients missed their lab check, which was fixed beforehand for equal paths. In 15 nonmagnetic compounds at room temperature, two of them silicides and none an aluminide, the main method's differed from the measured ones by a median 59%, with one sign wrong, and 5 of 14 elements' signs were wrong too. For equal times the compounds' differed by 57%, with no sign wrong. With the phonons' own scattering they differed by 39%, with no sign wrong, in the 14 that gave a value. Most of the measurements are of films or were read off figures, and three doubtful ones were left out. Other studies of three of our worst misses, which we looked for only afterwards, differ from those used by up to tenfold and lie nearer to ours, so these figures may overstate our errors up to twofold."], "members": [{"member": "Sc3InC (Pm-3m)", "note": "In r²SCAN, PBEsol, LAK, HSE06 and r²SCAN with spin–orbit coupling its Fermi surface is small, so a slight shift of its bands or slight doping could change these values greatly.", "r²SCAN": -164.0, "PBEsol": -236.0, "LAK": -119.0, "HSE06": -131.0, "r²SCAN with spin–orbit coupling": -177.0}, {"member": "Sc3InN (Pm-3m)", "note": "In HSE06 the program warned of a possible lower state, with a gap or unpaired spins, though true metals can get that warning too. None was searched for.", "r²SCAN": -4.25, "PBEsol": -4.11, "LAK": -4.3, "HSE06": -4.31, "r²SCAN with spin–orbit coupling": -4.23}], "agreement": {"margin": 0.05, "all methods": {"on_each_member's_sign": {"agree": 2, "disagree": 0}, "on_each_pair's_order": {"agree": 1, "disagree": 0}}, "PBEsol against r²SCAN": {"on_each_member's_sign": {"agree": 2, "disagree": 0}, "on_each_pair's_order": {"agree": 1, "disagree": 0}, "mean_difference": -35.9, "mean_absolute_difference_as_percent_of_the_mean_size": 42.9, "mean_absolute_difference_in_changes_between_members_as_percent_of_their_mean_size": 45.2}, "LAK against r²SCAN": {"on_each_member's_sign": {"agree": 2, "disagree": 0}, "on_each_pair's_order": {"agree": 1, "disagree": 0}, "mean_difference": 22.5, "mean_absolute_difference_as_percent_of_the_mean_size": 26.8, "mean_absolute_difference_in_changes_between_members_as_percent_of_their_mean_size": 28.2}, "HSE06 against r²SCAN": {"on_each_member's_sign": {"agree": 2, "disagree": 0}, "on_each_pair's_order": {"agree": 1, "disagree": 0}, "mean_difference": 16.5, "mean_absolute_difference_as_percent_of_the_mean_size": 19.6, "mean_absolute_difference_in_changes_between_members_as_percent_of_their_mean_size": 20.7}, "r²SCAN with spin–orbit coupling against r²SCAN": {"on_each_member's_sign": {"agree": 2, "disagree": 0}, "on_each_pair's_order": {"agree": 1, "disagree": 0}, "mean_difference": -6.49, "mean_absolute_difference_as_percent_of_the_mean_size": 7.7, "mean_absolute_difference_in_changes_between_members_as_percent_of_their_mean_size": 8.2}}}, {"quantity": "the mean weak-field Hall coefficient at 295 K, for the phonons' own scattering, in 1e-10 m³/C", "methods_and_checks": ["Plane-wave PAW DFT, on perfect crystals at zero pressure, some of which may really be disordered, or stable only at another pressure or temperature. The main method is r²SCAN. The linearised Boltzmann equation was solved at 295 K, at each functional's own 0 K lattice and without spin–orbit coupling, with harmonic phonons and their couplings from density-functional perturbation theory. It leaves out thermal expansion, anharmonicity, defects and all other scattering. The mean is a third of the Hall tensor's trace, and is negative for electrons. Our Hall coefficients missed their lab check, which was fixed beforehand for equal paths. In 15 nonmagnetic compounds at room temperature, two of them silicides and none an aluminide, the main method's differed from the measured ones by a median 59%, with one sign wrong, and 5 of 14 elements' signs were wrong too. For equal times the compounds' differed by 57%, with no sign wrong. With the phonons' own scattering they differed by 39%, with no sign wrong, in the 14 that gave a value. Most of the measurements are of films or were read off figures, and three doubtful ones were left out. Other studies of three of our worst misses, which we looked for only afterwards, differ from those used by up to tenfold and lie nearer to ours, so these figures may overstate our errors up to twofold."], "members": [{"member": "Sc3InC (Pm-3m)", "note": "In r²SCAN, PBEsol, LAK, HSE06 and r²SCAN with spin–orbit coupling its Fermi surface is small, so a slight shift of its bands or slight doping could change these values greatly.", "r²SCAN": -69.6}, {"member": "Sc3InN (Pm-3m)", "note": "In HSE06 the program warned of a possible lower state, with a gap or unpaired spins, though true metals can get that warning too. None was searched for.", "r²SCAN": -4.83}]}, {"quantity": "the transverse magnetoresistance at 295 K, in 10 T and for a path of 10 nm, in %", "methods_and_checks": ["Plane-wave PAW DFT, on perfect crystals at zero pressure, some of which may really be disordered, or stable only at another pressure or temperature. The main method is r²SCAN. Every method takes the main one's 0 K lattice. The transport is semiclassical, and the scattering isn't calculated: all states are assumed to have equal paths. It's a mean over three axes at right angles, and has no lab check."], "members": [{"member": "Sc3InC (Pm-3m)", "note": "In r²SCAN, PBEsol, LAK, HSE06 and r²SCAN with spin–orbit coupling its Fermi surface is small, so a slight shift of its bands or slight doping could change these values greatly.", "r²SCAN": 5.2, "PBEsol": 5.6, "LAK": 4.7, "HSE06": 5.0, "r²SCAN with spin–orbit coupling": 5.0}, {"member": "Sc3InN (Pm-3m)", "note": "In HSE06 the program warned of a possible lower state, with a gap or unpaired spins, though true metals can get that warning too. None was searched for.", "r²SCAN": 0.19, "PBEsol": 0.15, "LAK": 0.23, "HSE06": 0.14, "r²SCAN with spin–orbit coupling": 0.18}], "agreement": {"margin": 0.01, "all methods": {"on_each_member's_sign": {"agree": 2, "disagree": 0}, "on_each_pair's_order": {"agree": 1, "disagree": 0}}, "PBEsol against r²SCAN": {"on_each_member's_sign": {"agree": 2, "disagree": 0}, "on_each_pair's_order": {"agree": 1, "disagree": 0}, "mean_difference": 0.18, "mean_absolute_difference_as_percent_of_the_mean_size": 8.2, "mean_absolute_difference_in_changes_between_members_as_percent_of_their_mean_size": 8.8}, "LAK against r²SCAN": {"on_each_member's_sign": {"agree": 2, "disagree": 0}, "on_each_pair's_order": {"agree": 1, "disagree": 0}, "mean_difference": -0.23, "mean_absolute_difference_as_percent_of_the_mean_size": 10.0, "mean_absolute_difference_in_changes_between_members_as_percent_of_their_mean_size": 10.8}, "HSE06 against r²SCAN": {"on_each_member's_sign": {"agree": 2, "disagree": 0}, "on_each_pair's_order": {"agree": 1, "disagree": 0}, "mean_difference": -0.125, "mean_absolute_difference_as_percent_of_the_mean_size": 4.6, "mean_absolute_difference_in_changes_between_members_as_percent_of_their_mean_size": 3.0}, "r²SCAN with spin–orbit coupling against r²SCAN": {"on_each_member's_sign": {"agree": 2, "disagree": 0}, "on_each_pair's_order": {"agree": 1, "disagree": 0}, "mean_difference": -0.105, "mean_absolute_difference_as_percent_of_the_mean_size": 3.9, "mean_absolute_difference_in_changes_between_members_as_percent_of_their_mean_size": 3.8}}}]}